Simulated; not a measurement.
{"formula": "NbWMo", "space_group": "C2/m", "property": "orbital make-up of the electronic states", "method": {"name": "r²SCAN, with Löwdin's projections of the states", "program": "our DFT code", "known_error": "In our tests on 61 crystals, our DFT code and VASP agreed within 0.05 eV on a centre and 1 point on a share nine times in ten, but another choice of orbitals often changes a share by 10 to 60% of itself, and typically moves a centre by 0.1 eV, or by 0.3 for an early metal's d and 0.7 for a metal's p."}, "notes": ["Our DFT code projects the states on free atoms' orbitals, made orthogonal by Löwdin's method, and our own script averages over energy, so counts and shares are approximate.", "A shell's centre is the mean energy of the middle 80% of its filled states, over all its element's atoms, and its marks are the means around their 10% and 90% points. Its count includes its share of the bonds, so a formally empty shell has one too.", "Energies are from the Fermi level, and states are counted down to −17 eV. A shell may have gaps between its marks, so its centre is a mean and needn't be a level. Weight in a distant band can pull a mark far out, and the centre too.", "Densities of states are of both spins, and are converged to about 5%, except beside narrow peaks and in dips. Those at the Fermi level are averaged over about 0.1 eV, so beside a steep edge they take in its tail.", "The rest of the states lies in shells that aren't named, such as most elements' outer s, or in no orbital, as between the atoms. Most metals' empty p shells aren't projected on, so their neighbours' counts and shares take in part of that weight.", "These states are calculated without spin–orbit coupling, which would split W 5d."], "caution": "The crystal's structure or ground state is in some doubt; see the notes after the results.", "structure": {"cell": {"a": 9.599, "b": 4.521, "c": 5.559, "beta": 125.28}, "sites": [["Nb", "4i", 0.1683, 0, 0.0822], ["W", "4i", 0.1643, 0, 0.5772], ["Mo", "4i", 0.4968, 0, 0.7463]], "relaxed_in": "r²SCAN", "starting_structure": "a calculated one from the Alexandria database"}, "values": {"filled_shells": {"Nb 4d": {"electrons_per_atom": 4.2, "centre_eV": -2.32, "lower_mark_eV": -4.4, "upper_mark_eV": -0.6}, "W 5d": {"electrons_per_atom": 4.9, "centre_eV": -2.45, "lower_mark_eV": -4.2, "upper_mark_eV": -0.8}, "Mo 4d": {"electrons_per_atom": 5.2, "centre_eV": -2.47, "lower_mark_eV": -4.3, "upper_mark_eV": -0.9}}, "states_at_the_fermi_level_per_eV_per_atom": 0.46, "mean_states_per_eV_per_atom_in_ranges_from_the_fermi_level": {"−1.5 to 0 eV": 1.05, "−0.3 to 0 eV": 0.52, "0 to 0.3 eV": 0.42, "0 to 1.5 eV": 0.57}, "shares_at_the_fermi_level_percent": {"Nb 4d": 28, "Mo 4d": 26, "W 5d": 25, "the rest": 21}, "states_at_the_fermi_level_per_eV_per_atom_of_its_element": {"Nb 4d": 0.39, "W 5d": 0.34, "Mo 4d": 0.36}}, "ground_state": {"method": "r²SCAN", "program": "our DFT code", "energy_above_hull_meV_per_atom": 37, "magnetic_order": "none"}, "notes_on_the_results": {"notes": ["Within 1.5 eV of the Fermi level the density of states, per eV and atom and averaged over about 0.1 eV, is highest (1.55) at −1.05 eV. It stays above half of that from −2.88 to −0.53 eV, which reaches beyond those 1.5 eV. Within 1.5 eV of the Fermi level it is lowest (0.41) at +0.15 eV.", "The remaining notes are on the crystal's structure and ground state.", "Another structure of this formula, one from Alexandria in space group I4mm, lies 23 meV per atom below the crystal."]}, "run_times": {"this_property": ["Our DFT code, r²SCAN single point with density of states (6 atoms, 10×10×10 k-mesh, 19×19×19 k-mesh for the density of states): 48 s on 16 vCPUs (Intel Xeon)."]}}